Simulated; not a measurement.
{"formula": "Ca2SiSe4", "space_group": "Pnma", "property": "Bader charges", "method": {"name": "r²SCAN+rVV10, with Bader's analysis of the density", "program": "our DFT code", "known_error": "In our tests on over 100 crystals, our DFT code's and VASP's mean charges of an element differed by 0.01 e in the median, and by about 0.3 e at most, in perchlorates, where our DFT code's match a calculation with all the electrons."}, "notes": ["A Bader charge is not an oxidation state: in a salt it's usually smaller, and in an alloy it also counts how the atoms share the space.", "Our own script averages the atoms' charges, and gives any maximum of the density on a bond between two like atoms of a non-metal or metalloid to those atoms.", "The remaining notes are on the crystal's structure and ground state.", "The gap in r²SCAN+rVV10 is typically 20 to 30% too narrow, by our tests."], "caution": "The crystal's structure or ground state is in some doubt; see the notes after the results.", "values": {"mean_charges_e": {"Ca": 1.52, "Si": 2.27, "Se": -1.32}, "mean_basin_volumes_Å3": {"Ca": 14.2, "Si": 8.4, "Se": 39.5}}, "structure": {"cell": {"a": 14.038, "b": 8.527, "c": 6.521}, "sites": [["Ca", "4a", 0, 0, 0], ["Ca", "4c", 0.2275, 0.25, 0.4767], ["Si", "4c", 0.4074, 0.25, 0.9005], ["Se", "4c", 0.0586, 0.25, 0.7297], ["Se", "4c", 0.4085, 0.25, 0.2464], ["Se", "8d", 0.1702, 0.5399, 0.2606]], "relaxed_in": "r²SCAN+rVV10", "starting_structure": "a calculated one from the Materials Project"}, "ground_state": {"method": "r²SCAN+rVV10", "program": "our DFT code", "energy_above_hull_meV_per_atom": 8, "magnetic_order": "none"}, "notes_on_the_results": {"notes": ["The remaining notes are on the crystal's structure and ground state.", "Learned potentials relaxed some other structures of this formula and put them higher, and DFT didn't calculate them, so one may still be lower."]}, "run_times": {"this_property": ["Our DFT code, r²SCAN+rVV10 single point with Bader charges (28 atoms, 48 k-points): 25 s on 16 vCPUs (AMD EPYC)."]}}